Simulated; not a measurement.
{"material": "amorphous La₀.₉Sc₀.₁O₁.₅ on Si", "family": "amorphous insulators on silicon, germanium and other cubic channels", "design": {"channel": "Si", "host": "La", "guest": "Sc", "share": 0.1, "nitrogen": 0}, "what": "one cell of amorphous La₀.₉Sc₀.₁O₁.₅", "formula": "La34Sc4O57", "method": "Quenched from the melt with the learned potential PET-MAD, which also gave the vibrations, and relaxed with its cell in r²SCAN (our DFT code). The gap with vibrations is from one snapshot, so its difference from the gap at rest is noisy. A gap is at Γ. It passes over one filled level for every 20 anions, and up to as many empty ones that are spread over fewer than ten atoms. The optical permittivity is from r²SCAN in VASP.", "check_against_measurements": {"summary": "This method failed its check, against internal photoemission from one group on 12 channels and photoemission from seven groups on silicon. Between channels, a change in the insulator's conduction edge over the channel's valence edge was 0.68 eV off (root mean square), where 0.5 was allowed and predicting no change gives 0.70. A change of insulator was 0.69 eV off for electrons, against 0.64, and 0.87 for holes, against 0.92. Without silica, both were about twice as far off as predicting no change. Against internal photoemission, the conduction edges of insulators other than silica lay 0.5 eV too low on silicon, on average, and 0.5 eV too high on germanium. Barriers for holes were 0.7 eV too high on average, and Al₂O₃'s and HfO₂'s on silicon 0.9 to 2.3 eV too high. Nine of the alloy channels weren't compared, SiGe among them. The channel's gap, which the barrier for electrons subtracts, is unchecked, as are the density, the permittivity and the bonds.", "properties": {}}, "caveats": ["By our own rule, a cell is partly crystallised if its cations' strongest Bragg peak is over half a perfect crystal's. Glassy ones have 0.15 to 0.4 of it, and some lie between.", "The hybrid's gaps of these glasses can miss those of real films by about 2 eV either way. Silica's is 9.9 eV against a measured 8.9 (Afanas'ev and Stesmans, 2000)."], "quench_ps": 13.8, "partly_crystallised": false, "density_g_cm3": 5.913, "optical_permittivity_zz": 4.181, "gap_ev": {"r2scan": 3.757, "hse06": 4.748, "dielectric_dependent_pbe0": 5.393, "dielectric_dependent_pbe0_with_vibrations": 5.15}, "cations": {"La": {"anions_around": 6.294, "median_bond_angstrom": 2.469}, "Sc": {"anions_around": 5.25, "median_bond_angstrom": 2.05}}, "largest_force_left_ev_angstrom": 0.037, "structure_from_learned_potential": {"lattice_angstrom": [[11.747, 0.0, 0.0], [0.0, 11.747, 0.0], [0.0, 0.0, 11.747]], "sites_fractional": [["O", 0.4039, 0.5955, 0.2711], ["La", 0.0527, 0.6986, 0.4063], ["Sc", 0.9436, 0.4272, 0.943], ["O", 0.1976, 0.36, 0.7146], ["La", 0.7837, 0.7273, 0.2627], ["Sc", 0.4276, 0.3104, 0.5275], ["O", 0.6487, 0.579, 0.2378], ["O", 0.2065, 0.812, 0.3526], ["La", 0.8409, 0.566, 0.5527], ["O", 0.0049, 0.0326, 0.2041], ["La", 0.9884, 0.3225, 0.6883], ["La", 0.3624, 0.1284, 0.0833], ["La", 0.3113, 0.413, 0.2573], ["O", 0.5834, 0.2236, 0.567], ["O", 0.9976, 0.2716, 0.8951], ["La", 0.5386, 0.3434, 0.9695], ["O", 0.884, 0.5229, 0.3408], ["La", 0.059, 0.1863, 0.0691], ["La", 0.5323, 0.0706, 0.7587], ["O", 0.558, 0.9523, 0.5986], ["O", 0.1362, 0.5278, 0.3111], ["O", 0.0679, 0.8794, 0.8289], ["O", 0.8671, 0.1615, 0.6955], ["O", 0.2656, 0.3308, 0.4604], ["La", 0.7654, 0.6313, 0.8827], ["O", 0.3384, 0.2907, 0.9382], ["La", 0.5269, 0.9223, 0.2711], ["La", 0.6411, 0.8889, 0.9961], ["La", 0.0104, 0.982, 0.644], ["O", 0.0256, 0.2521, 0.4977], ["O", 0.6556, 0.4965, 0.0116], ["Sc", 0.1849, 0.1892, 0.5387], ["O", 0.6437, 0.5939, 0.619], ["La", 0.5086, 0.6046, 0.0786], ["La", 0.9805, 0.8802, 0.0374], ["O", 0.4522, 0.3159, 0.1487], ["La", 0.53, 0.593, 0.419], ["O", 0.5904, 0.7249, 0.8944], ["O", 0.45, 0.5195, 0.891], ["La", 0.1805, 0.0133, 0.3021], ["O", 0.4893, 0.7933, 0.1158], ["O", 0.1087, 0.1446, 0.6887], ["O", 0.3122, 0.949, 0.1656], ["O", 0.8583, 0.7393, 0.4467], ["La", 0.2573, 0.8929, 0.9064], ["La", 0.7879, 0.1734, 0.5077], ["O", 0.0616, 0.538, 0.9025], ["O", 0.406, 0.0415, 0.9], ["O", 0.0396, 0.541, 0.583], ["O", 0.8152, 0.7932, 0.9881], ["O", 0.6228, 0.7775, 0.3963], ["La", 0.2986, 0.8549, 0.5458], ["O", 0.1589, 0.7685, 0.0381], ["La", 0.2918, 0.7469, 0.1894], ["La", 0.0594, 0.6916, 0.7502], ["O", 0.389, 0.9898, 0.4059], ["O", 0.5469, 0.0799, 0.1512], ["O", 0.8842, 0.0629, 0.0169], ["O", 0.381, 0.6704, 0.5381], ["O", 0.2677, 0.54, 0.0896], ["O", 0.255, 0.6078, 0.7487], ["O", 0.3534, 0.8408, 0.7413], ["O", 0.3618, 0.1568, 0.605], ["La", 0.4568, 0.659, 0.7386], ["La", 0.5932, 0.2449, 0.2648], ["O", 0.7117, 0.2614, 0.0852], ["La", 0.6447, 0.3921, 0.6818], ["La", 0.0646, 0.588, 0.118], ["La", 0.7993, 0.1735, 0.8793], ["O", 0.1827, 0.0757, 0.964], ["La", 0.0014, 0.3706, 0.3432], ["O", 0.1551, 0.0271, 0.498], ["O", 0.6862, 0.0087, 0.8478], ["O", 0.2112, 0.2046, 0.2075], ["La", 0.257, 0.4723, 0.8963], ["O", 0.8034, 0.3695, 0.5696], ["O", 0.4887, 0.3764, 0.3802], ["La", 0.7227, 0.8369, 0.562], ["O", 0.8126, 0.2551, 0.3152], ["O", 0.6262, 0.0804, 0.38], ["O", 0.4462, 0.4411, 0.6247], ["Sc", 0.5012, 0.0721, 0.4999], ["O", 0.6141, 0.2465, 0.8179], ["O", 0.9896, 0.3764, 0.1241], ["La", 0.2399, 0.5058, 0.5796], ["O", 0.8452, 0.9822, 0.5322], ["O", 0.8629, 0.701, 0.7085], ["La", 0.7773, 0.4406, 0.1665], ["O", 0.829, 0.4303, 0.8136], ["O", 0.1074, 0.7964, 0.5846], ["La", 0.2585, 0.1816, 0.8027], ["O", 0.7246, 0.906, 0.1899], ["O", 0.8762, 0.5584, 0.044], ["La", 0.8081, 0.0827, 0.1983], ["O", 0.983, 0.7448, 0.2133]]}, "structure_after_r2scan": {"lattice_angstrom": [[11.782, 0.036, -0.14], [0.036, 11.643, 0.291], [-0.14, 0.291, 11.912]], "sites_fractional": [["O", 0.3971, 0.5911, 0.2797], ["La", 0.0467, 0.7026, 0.3944], ["Sc", 0.943, 0.4305, 0.939], ["O", 0.2003, 0.3521, 0.7101], ["La", 0.7743, 0.724, 0.2587], ["Sc", 0.4214, 0.3021, 0.5298], ["O", 0.6465, 0.5614, 0.246], ["O", 0.2006, 0.8191, 0.35], ["La", 0.8418, 0.5666, 0.5489], ["O", 0.0089, 0.0858, 0.2348], ["La", 0.9893, 0.3209, 0.6913], ["La", 0.3713, 0.1281, 0.0759], ["La", 0.3067, 0.4057, 0.2577], ["O", 0.5799, 0.2168, 0.5735], ["O", 0.9988, 0.2751, 0.8966], ["La", 0.5524, 0.3448, 0.9659], ["O", 0.8889, 0.527, 0.3385], ["La", 0.0684, 0.1902, 0.071], ["La", 0.5403, 0.0681, 0.7606], ["O", 0.5588, 0.9442, 0.6074], ["O", 0.1357, 0.5323, 0.3074], ["O", 0.0572, 0.8701, 0.8287], ["O", 0.8653, 0.1635, 0.6992], ["O", 0.2568, 0.3279, 0.4607], ["La", 0.7553, 0.6362, 0.8742], ["O", 0.3527, 0.284, 0.9301], ["La", 0.5292, 0.9275, 0.2731], ["La", 0.6251, 0.8824, 0.9966], ["La", 0.0069, 0.9766, 0.6444], ["O", 0.018, 0.2526, 0.5049], ["O", 0.6569, 0.5048, 0.0131], ["Sc", 0.179, 0.1881, 0.5444], ["O", 0.6448, 0.5966, 0.615], ["La", 0.5011, 0.5855, 0.0984], ["La", 0.9687, 0.8691, 0.0211], ["O", 0.4707, 0.3549, 0.1431], ["La", 0.5231, 0.5889, 0.4283], ["O", 0.5851, 0.7391, 0.8717], ["O", 0.4526, 0.5186, 0.8872], ["La", 0.1917, 0.0248, 0.3054], ["O", 0.4908, 0.7823, 0.1239], ["O", 0.1104, 0.1347, 0.6935], ["O", 0.3258, 0.9528, 0.1756], ["O", 0.855, 0.7434, 0.4361], ["La", 0.2536, 0.8915, 0.9063], ["La", 0.7854, 0.175, 0.5106], ["O", 0.0673, 0.5348, 0.9003], ["O", 0.4206, 0.0246, 0.9058], ["O", 0.0358, 0.5334, 0.587], ["O", 0.7996, 0.7867, 0.99], ["O", 0.6159, 0.7711, 0.3933], ["La", 0.2901, 0.8584, 0.5458], ["O", 0.1613, 0.7725, 0.0429], ["La", 0.2925, 0.7518, 0.1975], ["La", 0.0588, 0.6842, 0.7432], ["O", 0.3904, 0.9905, 0.4088], ["O", 0.5491, 0.0992, 0.1594], ["O", 0.9046, 0.0594, 0.0265], ["O", 0.3765, 0.6741, 0.5368], ["O", 0.2684, 0.5336, 0.087], ["O", 0.2533, 0.5993, 0.7436], ["O", 0.3341, 0.8384, 0.742], ["O", 0.3592, 0.1484, 0.609], ["La", 0.4515, 0.6656, 0.738], ["La", 0.5925, 0.2548, 0.2713], ["O", 0.7344, 0.2614, 0.0716], ["La", 0.6438, 0.391, 0.6782], ["La", 0.0687, 0.5866, 0.1134], ["La", 0.8057, 0.171, 0.8838], ["O", 0.1922, 0.0749, 0.9647], ["La", 1.0, 0.3697, 0.3449], ["O", 0.1545, 0.0304, 0.4971], ["O", 0.6912, 0.0121, 0.8625], ["O", 0.2355, 0.2099, 0.1984], ["La", 0.2625, 0.4667, 0.8976], ["O", 0.7956, 0.3726, 0.5662], ["O", 0.4771, 0.3593, 0.3813], ["La", 0.7197, 0.8297, 0.5589], ["O", 0.8035, 0.2639, 0.314], ["O", 0.6246, 0.0791, 0.3889], ["O", 0.4465, 0.4403, 0.6097], ["Sc", 0.5032, 0.0664, 0.5039], ["O", 0.6186, 0.245, 0.8174], ["O", 0.9975, 0.377, 0.1255], ["La", 0.2394, 0.5054, 0.5769], ["O", 0.8392, 0.9823, 0.5427], ["O", 0.8593, 0.7058, 0.6993], ["La", 0.7831, 0.44, 0.1606], ["O", 0.8266, 0.4366, 0.8099], ["O", 0.1018, 0.7935, 0.5791], ["La", 0.2655, 0.1768, 0.7989], ["O", 0.7207, 0.9115, 0.1882], ["O", 0.881, 0.5589, 0.0325], ["La", 0.8128, 0.091, 0.1974], ["O", 0.9752, 0.7468, 0.2042]]}, "run_times": ["r²SCAN and HSE06 on the channel's crystal in our DFT code (8 atoms): 26 s on 16 vCPUs (Intel Xeon).", "melt, quench and vibrations of the glass with PET-MAD, 6 runs (95 atoms): 1,626 to 1,825 s each on 4 vCPUs (AMD EPYC).", "r²SCAN relaxation of the glass in our DFT code, 6 runs (95 atoms): 167 to 710 s each on 16 vCPUs (AMD EPYC, Intel Xeon).", "levels of the glass in our DFT code, once with HSE06 and twice with dielectric-dependent PBE0, 6 runs (95 atoms): 281 to 521 s each on 16 vCPUs (AMD EPYC).", "melt and quench of the insulator on the channel with PET-MAD, 10 runs (204 atoms): 516 to 939 s each on 16 vCPUs (AMD EPYC, Intel Xeon).", "r²SCAN relaxation of the stack in our DFT code, 10 runs (204 atoms): 164 to 266 s each on 16 vCPUs (AMD EPYC, Intel Xeon)."]}